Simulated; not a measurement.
{"formula": "Pu3Si2", "space_group": "P2_1/c", "property": "Raman spectrum", "method": {"name": "harmonic modes at Γ, from force constants by displacements in r²SCAN", "program": "The DFT code, with our own scripts for the modes and their symmetries", "known_error": "In our tests on 8 metals, half of 23 measured Raman lines were met within 2.1%, but three were 13 to 15% off."}, "notes": ["The lines' areas aren't calculated.", "Scattering by magnons is left out.", "The k-points can move a metal's low modes far: in our tests a denser mesh raised one by half in one metal, and made a large imaginary one real in another.", "The vibrations are calculated without spin–orbit coupling, which can shift them with such heavy atoms.", "We haven't tested the vibrations of any compound of Np, Pu, Am or Cm against measurement.", "The remaining notes are on the crystal's structure and ground state.", "The crystal's structure is within 0.1 Å of space group P4/mnc.", "A partly filled 5f shell has several states in r²SCAN, and a calculation can end in one that is up to 0.1 eV per atom above the lowest, with another gap and another ranking of the magnetic orders. In our tests, r²SCAN's volumes for metals with moments on plutonium ran from 6% too small to 10% too large. An order of the 5f electrons can distort a crystal far more here than it really does: in our tests it strained a cubic one by 3.5%.", "The ground state's moments on plutonium are the spins alone, without the orbital moments that spin–orbit coupling brings. The real moments on plutonium, and their order, may be quite different, and in many such metals they vanish.", "DFT can miss strong correlation in the 5f bands of plutonium, so the real states at the Fermi level may be quite different.", "r²SCAN can give a metal moments that are too large, or that the real one lacks, and can choose the wrong order."], "caution": "Some of these results are doubtful; see the notes after them.", "structure": {"cell": {"a": 7.543, "b": 7.534, "c": 11.178, "beta": 132.25}, "sites": [["Pu", "4e", 0.1605, 0.191, 0.4979], ["Pu", "4e", 0.2826, 0.0019, 0.2829], ["Pu", "4e", 0.3114, 0.6621, 0.5018], ["Si", "4e", 0.137, 0.1125, 0.7496], ["Si", "4e", 0.3626, 0.6136, 0.2499]], "relaxed_in": "r²SCAN", "starting_structure": "a calculated one from the Materials Project"}, "values": {"lines_allowed_by_symmetry": 30, "strongest_line_cm-1": null, "strongest_line_percent_of_area": null, "strongest_line_efficiency_1e-9_per_cm_per_sr": null, "total_efficiency_1e-9_per_cm_per_sr": null, "lines": [{"frequency_cm-1": 51, "symmetry": "Ag", "kinetic_energy_and_motion": "Pu 100%"}, {"frequency_cm-1": 55, "symmetry": "Ag", "kinetic_energy_and_motion": "Pu 97%"}, {"frequency_cm-1": 61, "symmetry": "Bg", "kinetic_energy_and_motion": "Pu 99%"}, {"frequency_cm-1": 61, "symmetry": "Ag", "kinetic_energy_and_motion": "Pu 96%"}, {"frequency_cm-1": 65, "symmetry": "Bg", "kinetic_energy_and_motion": "Pu 96%"}, {"frequency_cm-1": 65, "symmetry": "Ag", "kinetic_energy_and_motion": "Pu 97%"}, {"frequency_cm-1": 68, "symmetry": "Bg", "kinetic_energy_and_motion": "Pu 99%"}, {"frequency_cm-1": 70, "symmetry": "Bg", "kinetic_energy_and_motion": "Pu 98%"}, {"frequency_cm-1": 71, "symmetry": "Ag", "kinetic_energy_and_motion": "Pu 96%"}, {"frequency_cm-1": 73, "symmetry": "Bg", "kinetic_energy_and_motion": "Pu 99%"}, {"frequency_cm-1": 74, "symmetry": "Ag", "kinetic_energy_and_motion": "Pu 99%"}, {"frequency_cm-1": 77, "symmetry": "Ag", "kinetic_energy_and_motion": "Pu 98%"}, {"frequency_cm-1": 78, "symmetry": "Bg", "kinetic_energy_and_motion": "Pu 98%"}, {"frequency_cm-1": 81, "symmetry": "Bg", "kinetic_energy_and_motion": "Pu 98%"}, {"frequency_cm-1": 83, "symmetry": "Ag", "kinetic_energy_and_motion": "Pu 99%"}, {"frequency_cm-1": 83, "symmetry": "Bg", "kinetic_energy_and_motion": "Pu 99%"}, {"frequency_cm-1": 86, "symmetry": "Ag", "kinetic_energy_and_motion": "Pu 100%"}, {"frequency_cm-1": 94, "symmetry": "Bg", "kinetic_energy_and_motion": "Pu 100%"}, {"frequency_cm-1": 203, "symmetry": "Ag", "kinetic_energy_and_motion": "Si 96%; stretches Pu–Si"}, {"frequency_cm-1": 203, "symmetry": "Bg", "kinetic_energy_and_motion": "Si 96%; stretches Pu–Si"}, {"frequency_cm-1": 212, "symmetry": "Bg", "kinetic_energy_and_motion": "Si 97%; shifts Si₂ groups"}, {"frequency_cm-1": 212, "symmetry": "Ag", "kinetic_energy_and_motion": "Si 96%; shifts Si₂ groups"}, {"frequency_cm-1": 216, "symmetry": "Ag", "kinetic_energy_and_motion": "Si 97%; shifts Si₂ groups"}, {"frequency_cm-1": 218, "symmetry": "Bg", "kinetic_energy_and_motion": "Si 97%; stretches Pu–Si"}, {"frequency_cm-1": 244, "symmetry": "Ag", "kinetic_energy_and_motion": "Si 97%; stretches Pu–Si"}, {"frequency_cm-1": 246, "symmetry": "Bg", "kinetic_energy_and_motion": "Si 98%; stretches Pu–Si"}, {"frequency_cm-1": 250, "symmetry": "Bg", "kinetic_energy_and_motion": "Si 98%; shifts Si₂ groups"}, {"frequency_cm-1": 251, "symmetry": "Ag", "kinetic_energy_and_motion": "Si 95%; stretches Pu–Si"}, {"frequency_cm-1": 375, "symmetry": "Ag", "kinetic_energy_and_motion": "Si 99%; stretches Si–Si"}, {"frequency_cm-1": 376, "symmetry": "Bg", "kinetic_energy_and_motion": "Si 100%; stretches Si–Si"}], "optical_modes_by_where_symmetry_allows_them": {"Raman": "15Ag + 15Bg", "infrared": "14Au + 13Bu"}}, "ground_state": {"method": "r²SCAN", "program": "dft", "energy_above_hull_meV_per_atom": 43, "magnetic_order": "ferromagnetic"}, "notes_on_the_results": {"notes": ["In r²SCAN the crystal has no gap, so any laser would be in resonance.", "Its stability wasn't tested further by a spectrum from frozen waves.", "The remaining notes are on the crystal's structure and ground state.", "The crystal's relaxation began in space group P4/mbm with 10 atoms in the primitive cell, and didn't keep that symmetry.", "One compound that might be among its lowest competing phases, Pu₅Si₄ (structure by analogy, space group P4_12_12, with 36 atoms in its primitive cell), went uncalculated, so the energy above the hull may be too low.", "Spin–orbit coupling takes the ground state's density of states at the Fermi level from 1.07 to 1.34 per eV per atom. So large a change may come from a sharp peak, and is then unreliable."]}, "run_times": {"this_property": ["r²SCAN finite-difference Γ-point phonons with their ground state, with its SCF unconverged (20 atoms, 200 k-points, spin-polarised): 8.6 min on 16 vCPUs (AMD EPYC).", "r²SCAN finite-difference Γ-point phonons with their ground state (20 atoms, 200 k-points, spin-polarised): 4.4 h on 16 vCPUs (AMD EPYC).", "Together these used 72 vCPU-hours."]}}